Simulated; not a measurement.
{"formula": "NiGeSbO6", "space_group": "P-31c", "property": "orbital make-up of the electronic states", "method": {"name": "r²SCAN+U (U = 2.4 eV on Ni), with Löwdin's projections of the states", "program": "our DFT code", "known_error": "In our tests on eleven compounds of Cr to Ni, VASP's U, which acts on other orbitals than our DFT code's, gave the d states 1 to 9 points more of the valence edge, in one made the lowest empty state another band's, and moved the d states' centre up by up to 0.4 eV and the anion's p down by up to 0.6 in the five where those were compared, while another choice of orbitals often changes a share by 10 to 60% of itself."}, "notes": ["Our DFT code projects the states on free atoms' orbitals, made orthogonal by Löwdin's method, and our own script averages over energy, so counts and shares are approximate.", "A shell's centre is the mean energy of the middle 80% of its filled states, over all its element's atoms, and its marks are the means around their 10% and 90% points. Its count includes its share of the bonds, so a formally empty shell has one too.", "What a shell has below the lowest energy that is counted, as in the 2s bands of N, O and F, is left out, so its count can be short.", "Energies are from the valence-band top, and states are counted down to −12 eV, or −17 for Ge 4s and Sb 5s. A shell may have gaps between its marks, so its centre is a mean and needn't be a level. Weight in a distant band can pull a mark far out, and the centre too.", "The U lowers the filled states of the shell that it acts on and raises the empty ones, so these figures depend on its size.", "The shares of the highest filled and the lowest empty state are means over any states that are degenerate with them. Those within 0.3 eV can differ, since a flatter band nearby can outweigh that state.", "The rest of the states lies in shells that aren't named, such as most elements' outer s, or in no orbital, as between the atoms. Most metals' empty p shells aren't projected on, so their neighbours' counts and shares take in part of that weight.", "These states are calculated without spin–orbit coupling, which would split Sb 5p.", "The remaining notes are on the crystal's structure and ground state.", "In our tests on oxides, the gap in r²SCAN with a U missed measured ones by 0.5 eV on average, and was about as often too wide as too narrow.", "r²SCAN+U can choose the wrong magnetic order, or give one to a crystal that really has none."], "caution": "The crystal's structure or ground state is in some doubt; see the notes after the results.", "values": {"filled_shells": {"Ni 3d": {"electrons_per_atom": 8.1, "centre_eV": -2.55, "lower_mark_eV": -5.0, "upper_mark_eV": -0.8}, "Ge 4s": {"electrons_per_atom": 0.6, "centre_eV": -7.77, "lower_mark_eV": -8.8, "upper_mark_eV": -5.8}, "Ge 4p": {"electrons_per_atom": 0.9, "centre_eV": -4.69, "lower_mark_eV": -6.0, "upper_mark_eV": -2.6}, "Sb 5s": {"electrons_per_atom": 0.7, "centre_eV": -8.21, "lower_mark_eV": -8.9, "upper_mark_eV": -5.8}, "Sb 5p": {"electrons_per_atom": 1.0, "centre_eV": -4.75, "lower_mark_eV": -6.1, "upper_mark_eV": -2.5}, "O 2p": {"electrons_per_atom": 5.0, "centre_eV": -2.89, "lower_mark_eV": -6.3, "upper_mark_eV": -0.7}}, "shares_within_0.3_eV_of_the_valence_band_top_percent": {"O 2p": 82, "Ni 3d": 16, "the rest": 2}, "shares_within_0.3_eV_of_the_conduction_band_bottom_percent": {"O 2p": 91, "Ni 3d": 7, "the rest": 2}, "shares_of_the_highest_filled_state_percent": {"O 2p": 76, "Ni 3d": 22, "the rest": 1}, "shares_of_the_lowest_empty_state_percent": {"O 2p": 91, "Ni 3d": 5, "Sb 5p": 1, "the rest": 3}}, "structure": {"cell": {"a": 5.058, "c": 8.579}, "sites": [["Ni", "2b", 0, 0, 0], ["Ge", "2c", "1/3", "2/3", 0.25], ["Sb", "2d", "2/3", "1/3", 0.25], ["O", "12i", 0.0138, 0.3562, 0.1301]], "relaxed_in": "r²SCAN+U (U = 2.4 eV on Ni)", "starting_structure": "a calculated one from the Alexandria database"}, "ground_state": {"method": "r²SCAN+U", "program": "our DFT code", "energy_above_hull_meV_per_atom": 171, "magnetic_order": "antiferromagnetic"}, "notes_on_the_results": {"notes": ["The remaining notes are on the crystal's structure and ground state.", "In its magnetic order, a distortion strains the crystal by up to 2.8% and shifts atoms by up to 0.08 Å, which is averaged out in the structure that is given.", "The electrons with a U may settle in several states, and this is the lowest that a search found in this cell.", "The ground state's band edges weren't searched for again with spin–orbit coupling, so its gap with that may be too wide."]}, "run_times": {"this_property": ["Our DFT code, r²SCAN+U single point with density of states (36 atoms, 96 k-points, 539-point k-mesh for the density of states, spin-polarised): 12 min on 16 vCPUs (AMD EPYC)."]}}